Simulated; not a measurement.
{"material": "amorphous SiO₂/largely crystalline HfO₂ with an oxide layer of 50% Ge and 50% Lu", "family": "dipole layers between amorphous silica and largely crystalline hafnia", "design": {"dopant": "Ge", "codopant": "Lu", "share": 50}, "added_cations_1e14_per_cm2": {"Ge": 3.63, "Lu": 3.63}, "method": "Learned potentials made this structure. NEP89 quenched the two films, and PET-MAD relaxed them, and then, with every mass set to 25 u, melted the middle of the stack at 5000 K, held it at 3200 K for 4.5 ps, cooled it to 1400 K in 9 ps and then to 100 K, and relaxed it. r²SCAN at 500 eV (PAW, Γ point, dipole correction) then relaxed it for up to 12 steps, towards 0.12 eV/Å. Atoms tagged 0 stayed where the potentials put them, and those tagged 2 moved as one body. The undoped stacks' and crystalline oxides' values were calculated beforehand in the DFT code, with the same PAW files. A threshold shift is the vacuum step of a blank, which is the same stack with a layer of HfO₂, less this stack's.", "check_against_measurements": "This method missed its check: for six elements, differences between mean shifts were 0.32 V off, where 0.25 was allowed and predicting no change gives 0.44. That supports a large change's direction, and not its size. The other quantities are unchecked. No measured shift was compared for Ge. No measured shift was compared for Lu.", "limits": "There is no silicon channel, gate metal or fixed charge, and the layer was put at the interface by hand. The potentials have no explicit long-range electrostatics. PET-MAD's energies favour large dipoles more than r²SCAN's do, so it probably exaggerates differences between layers. The slab's free faces can set its gap. The melt's height is fixed by an assumed volume for each oxide, which the added thickness mostly repeats.", "note": "This is one small glass. Its step scatters from glass to glass by 0.6 to 1.2 V, depending on the layer, so only the mean of many is a prediction. A state's shares are as the DFT code divides it among the atoms, and another division would give other shares.", "zero_of_the_shifts": "The blank only adds HfO₂ to HfO₂, which should shift nothing, yet its vacuum step lies 0.26 ± 0.05 V from that of the stack with no layer, for an unknown cause. So the zero of these shifts is unsure by about that much, and those from the blank were mostly more negative than the measured ones. This layer's mean shift is negative from the blank and positive from the stack with no layer, so the calculation doesn't show which way it moves a threshold.", "threshold_shift_of_all_cells_V": {"mean": -0.124, "standard_error": 0.075, "cells": 124, "mean_from_the_stack_with_no_layer": 0.142}, "r2SCAN": {"vacuum_step_hafnia_less_silica_eV": -0.548, "slab_gap_eV": 4.212, "highest_filled_state_shares": {"O": 0.94, "Si": 0.01, "Hf": 0.04, "Lu": 0.0, "Ge": 0.0}, "lowest_empty_state_shares": {"O": 0.48, "Si": 0.03, "Hf": 0.37, "Lu": 0.05, "Ge": 0.08}, "threshold_shift_V": 0.094, "largest_force_left_eV_per_angstrom": 0.156, "dopants": {"Ge": {"effective_coordination_number": 4.07, "oxygen_bond_angstrom": 1.77, "share_of_its_oxygens_on_Si": 0.5, "share_of_its_oxygens_on_Hf": 0.38}, "Lu": {"effective_coordination_number": 4.83, "oxygen_bond_angstrom": 2.169, "share_of_its_oxygens_on_Si": 0.45, "share_of_its_oxygens_on_Hf": 0.55}}, "Si_O_Si_bridges": 38, "oxygens_on_one_Si": 20, "O_O_bonds": 0}, "structure_from_the_learned_potentials": {"cell_angstrom": [10.5, 10.5, 30.0], "elements": "O O Si Si Si O O O Si O O Si O O Si O Si O Si Si O O O O O Si O Si O O O O Si O Si Si O O Si O O O O Si O O O O O O Si O O Si O O O O O O Si O Si O Si Si O O O Si Si O O O O O O O Hf O O Hf O Hf O Hf Hf O Hf O Hf Hf O O Hf O O O Hf O O O O O O Hf O O Hf O O Hf O O Hf O Hf O Hf O Hf Hf Hf O Hf O Hf O O O Hf O O O O O O O O O Hf O O Hf Lu O O O O O O O O Lu Lu O Lu Ge O O Ge O Ge Ge O O", "tags": "1110001110011001101110100001111000000010001001111010111100111110101110002211112111212211122112112221222112211121111121111221221112121211221111121111111111111111111111", "positions_angstrom": [[6.178, 0.651, 11.257], [9.623, 0.736, 10.968], [0.852, 6.586, 11.566], [5.177, 0.056, 7.23], [10.236, 8.836, 7.616], [8.065, 0.122, 8.929], [4.294, 3.49, 19.803], [1.731, 9.981, 10.558], [6.216, 1.373, 12.694], [1.141, 4.42, 8.009], [4.697, 5.555, 6.049], [8.254, 8.601, 15.723], [1.539, 5.514, 12.562], [2.021, 5.082, 5.645], [1.091, 3.98, 6.443], [1.14, 8.043, 12.202], [5.689, 3.721, 16.84], [6.965, 6.523, 7.193], [9.085, 10.024, 10.038], [4.8, 4.143, 9.697], [1.352, 6.304, 10.014], [5.476, 10.496, 8.793], [8.017, 6.817, 9.591], [4.266, 1.364, 6.831], [8.49, 2.088, 7.2], [3.159, 6.142, 6.175], [2.283, 10.496, 5.859], [5.233, 1.045, 10.009], [7.185, 8.499, 16.97], [1.358, 2.051, 10.677], [10.331, 5.366, 14.804], [9.384, 10.019, 6.82], [2.674, 8.983, 6.373], [4.204, 9.258, 6.951], [2.622, 1.268, 6.843], [8.585, 3.684, 6.856], [8.774, 4.814, 8.037], [2.877, 6.382, 7.762], [2.266, 0.883, 9.985], [6.706, 0.15, 6.624], [2.934, 7.616, 5.491], [1.292, 8.655, 7.205], [1.445, 0.964, 16.562], [8.154, 0.487, 7.351], [1.854, 2.555, 6.265], [8.479, 8.952, 11.055], [3.22, 4.482, 9.557], [5.585, 7.616, 14.413], [5.406, 4.878, 11.029], [9.471, 7.399, 7.423], [6.27, 4.321, 12.267], [7.084, 4.106, 6.266], [7.243, 7.152, 12.198], [0.348, 1.406, 11.748], [5.37, 2.613, 9.655], [6.344, 5.278, 13.575], [10.009, 3.853, 6.01], [5.543, 4.683, 8.413], [5.628, 2.882, 12.642], [9.724, 6.531, 11.532], [8.394, 7.337, 11.078], [7.744, 9.833, 14.853], [2.454, 8.029, 15.787], [2.164, 1.002, 8.403], [6.785, 6.851, 13.713], [2.068, 5.464, 8.826], [1.16, 6.116, 18.654], [3.736, 1.015, 10.562], [7.858, 4.036, 11.852], [8.352, 6.4, 8.055], [6.032, 5.204, 6.939], [10.206, 9.215, 9.196], [9.288, 3.13, 22.864], [1.782, 9.99, 22.245], [1.822, 1.526, 20.785], [9.682, 1.501, 20.93], [4.08, 6.653, 18.705], [4.158, 4.194, 17.156], [3.225, 8.39, 22.694], [9.981, 2.065, 18.622], [9.991, 4.684, 20.935], [5.52, 7.335, 20.393], [9.867, 8.474, 24.509], [5.642, 3.535, 21.401], [1.813, 1.395, 24.17], [2.994, 1.354, 22.507], [3.39, 9.01, 18.525], [7.511, 3.83, 20.631], [7.528, 1.312, 15.347], [4.042, 3.172, 22.66], [8.599, 1.211, 22.66], [0.494, 10.284, 20.528], [1.705, 8.344, 17.226], [6.723, 4.546, 23.405], [5.88, 10.441, 21.623], [1.884, 3.147, 18.733], [9.679, 6.824, 22.623], [7.125, 7.537, 24.435], [5.85, 6.41, 23.484], [1.148, 0.475, 12.882], [9.793, 9.965, 22.369], [1.418, 3.346, 22.371], [1.894, 8.442, 24.324], [6.613, 1.83, 22.224], [8.76, 4.273, 18.115], [0.539, 6.716, 24.084], [1.636, 6.606, 22.385], [4.891, 5.54, 21.566], [3.083, 4.864, 18.758], [0.749, 8.314, 20.141], [1.805, 4.821, 24.393], [3.298, 1.637, 19.166], [2.043, 3.655, 14.651], [10.326, 2.622, 12.732], [7.307, 9.728, 18.726], [3.781, 9.405, 12.435], [8.632, 5.034, 22.625], [4.158, 0.299, 18.041], [0.567, 3.068, 20.293], [4.357, 1.108, 20.806], [0.64, 6.331, 20.605], [2.936, 4.967, 22.685], [0.425, 3.178, 24.065], [1.899, 10.375, 19.059], [8.295, 8.333, 23.03], [9.809, 1.213, 24.352], [10.18, 0.596, 17.236], [2.23, 4.958, 20.678], [3.548, 8.384, 20.581], [7.292, 10.127, 23.028], [10.431, 7.864, 18.143], [9.829, 5.004, 24.405], [9.517, 9.7, 18.883], [5.309, 8.182, 22.247], [7.329, 6.669, 21.984], [6.945, 0.843, 19.853], [3.855, 6.557, 23.745], [4.22, 10.314, 22.932], [5.661, 0.631, 13.989], [2.341, 6.5, 15.276], [7.942, 2.514, 19.098], [5.473, 8.713, 18.754], [6.353, 3.124, 18.194], [0.601, 10.063, 23.958], [1.115, 1.829, 14.758], [6.472, 5.124, 16.413], [8.26, 3.373, 14.682], [7.825, 1.473, 13.084], [9.724, 8.974, 16.378], [3.976, 8.338, 16.427], [9.28, 6.896, 19.771], [5.991, 2.524, 15.803], [8.051, 7.15, 14.813], [4.53, 9.398, 14.353], [5.58, 6.988, 17.089], [6.675, 6.286, 18.998], [8.656, 5.094, 15.896], [8.325, 5.806, 18.805], [9.017, 6.669, 17.334], [7.885, 0.821, 17.36], [1.47, 5.241, 14.328], [2.349, 9.135, 14.633], [2.098, 9.474, 12.238], [8.66, 3.052, 13.043], [9.623, 1.413, 15.483], [7.06, 8.919, 20.613]]}, "structure_after_r2SCAN": {"cell_angstrom": [10.5, 10.5, 30.0], "elements": "O O Si Si Si O O O Si O O Si O O Si O Si O Si Si O O O O O Si O Si O O O O Si O Si Si O O Si O O O O Si O O O O O O Si O O Si O O O O O O Si O Si O Si Si O O O Si Si O O O O O O O Hf O O Hf O Hf O Hf Hf O Hf O Hf Hf O O Hf O O O Hf O O O O O O Hf O O Hf O O Hf O O Hf O Hf O Hf O Hf Hf Hf O Hf O Hf O O O Hf O O O O O O O O O Hf O O Hf Lu O O O O O O O O Lu Lu O Lu Ge O O Ge O Ge Ge O O", "tags": "1110001110011001101110100001111000000010001001111010111100111110101110002211112111212211122112112221222112211121111121111221221112121211221111121111111111111111111111", "positions_angstrom": [[6.197, 0.576, 11.208], [9.549, 0.626, 10.994], [0.731, 6.405, 11.54], [5.177, 0.056, 7.23], [10.236, 8.836, 7.616], [8.065, 0.122, 8.929], [3.864, 2.88, 19.844], [1.828, 9.788, 10.434], [6.197, 1.181, 12.702], [1.141, 4.42, 8.009], [4.697, 5.555, 6.049], [7.882, 8.22, 15.835], [1.253, 5.203, 12.5], [2.021, 5.082, 5.645], [1.091, 3.98, 6.443], [1.168, 7.806, 12.195], [5.274, 3.213, 16.872], [6.965, 6.523, 7.193], [9.029, 9.954, 10.035], [4.806, 4.114, 9.695], [1.28, 6.232, 10.002], [5.476, 10.496, 8.793], [7.948, 6.779, 9.57], [4.266, 1.364, 6.831], [8.49, 2.088, 7.2], [3.159, 6.142, 6.175], [2.283, 10.496, 5.859], [5.208, 1.015, 10.019], [6.815, 7.956, 17.05], [1.304, 1.852, 10.772], [9.589, 4.553, 14.157], [9.384, 10.019, 6.82], [2.674, 8.983, 6.373], [4.204, 9.258, 6.951], [2.622, 1.268, 6.843], [8.585, 3.684, 6.856], [8.774, 4.814, 8.037], [2.877, 6.382, 7.762], [2.254, 0.78, 9.989], [6.706, 0.15, 6.624], [2.934, 7.616, 5.491], [1.292, 8.655, 7.205], [1.122, 0.574, 16.801], [8.154, 0.487, 7.351], [1.854, 2.555, 6.265], [8.399, 8.869, 11.027], [3.232, 4.511, 9.573], [5.318, 7.365, 14.216], [5.466, 4.729, 11.06], [9.471, 7.399, 7.423], [6.274, 4.068, 12.295], [7.084, 4.106, 6.266], [7.132, 7.016, 12.166], [0.262, 1.22, 11.826], [5.306, 2.568, 9.604], [6.34, 5.046, 13.608], [10.009, 3.853, 6.01], [5.543, 4.683, 8.413], [5.54, 2.677, 12.664], [9.615, 6.464, 11.515], [8.289, 7.26, 11.069], [7.323, 9.433, 14.979], [2.009, 7.595, 15.799], [2.164, 1.002, 8.403], [6.601, 6.66, 13.64], [2.068, 5.464, 8.826], [0.797, 5.571, 18.72], [3.716, 0.952, 10.591], [7.859, 3.751, 12.019], [8.352, 6.4, 8.055], [6.032, 5.204, 6.939], [10.206, 9.215, 9.196], [8.851, 2.5, 22.941], [1.345, 9.361, 22.322], [1.414, 0.927, 20.852], [9.309, 0.88, 21.056], [3.698, 6.051, 18.874], [3.773, 3.776, 17.188], [2.788, 7.761, 22.771], [9.574, 1.538, 18.751], [9.552, 4.087, 20.991], [5.129, 6.693, 20.493], [9.43, 7.845, 24.586], [5.197, 2.877, 21.46], [1.376, 0.766, 24.247], [2.557, 0.724, 22.584], [2.983, 8.366, 18.636], [7.056, 3.176, 20.702], [7.201, 0.93, 15.383], [3.605, 2.543, 22.737], [8.162, 0.582, 22.737], [0.068, 9.689, 20.634], [1.312, 7.878, 17.287], [6.286, 3.917, 23.482], [5.436, 9.83, 21.717], [1.486, 2.556, 18.808], [9.242, 6.195, 22.7], [6.688, 6.908, 24.512], [5.413, 5.781, 23.561], [1.053, 0.162, 12.846], [9.356, 9.336, 22.446], [0.981, 2.717, 22.448], [1.457, 7.812, 24.401], [6.162, 1.192, 22.324], [8.316, 3.707, 18.096], [0.102, 6.087, 24.161], [1.199, 5.976, 22.462], [4.468, 4.908, 21.646], [2.66, 4.266, 18.838], [0.318, 7.714, 20.233], [1.368, 4.192, 24.47], [2.853, 0.997, 19.215], [1.492, 3.335, 14.829], [10.25, 2.282, 12.937], [6.905, 9.168, 18.837], [3.666, 9.264, 12.554], [8.196, 4.404, 22.702], [3.741, -0.349, 18.089], [0.158, 2.47, 20.382], [3.936, 0.512, 20.879], [0.22, 5.728, 20.668], [2.499, 4.337, 22.762], [-0.012, 2.549, 24.142], [1.526, 9.731, 19.202], [7.858, 7.704, 23.107], [9.372, 0.584, 24.429], [9.813, 0.115, 17.324], [1.782, 4.33, 20.749], [3.119, 7.78, 20.678], [6.855, 9.498, 23.105], [10.07, 7.342, 18.234], [9.392, 4.375, 24.482], [9.114, 9.161, 18.981], [4.872, 7.552, 22.324], [6.886, 6.054, 22.045], [6.522, 0.282, 19.907], [3.418, 5.928, 23.822], [3.784, 9.685, 23.009], [5.537, 0.338, 13.892], [1.332, 6.219, 15.199], [7.501, 1.965, 19.094], [5.076, 8.103, 18.839], [5.904, 2.614, 18.231], [0.164, 9.434, 24.035], [0.896, 1.3, 14.9], [6.078, 4.611, 16.427], [7.935, 2.894, 14.989], [7.753, 1.304, 13.206], [9.352, 8.529, 16.486], [3.55, 7.539, 16.434], [8.887, 6.32, 19.812], [5.534, 2.015, 15.832], [7.795, 6.853, 14.83], [4.32, 9.138, 14.493], [5.166, 6.396, 17.252], [6.317, 5.7, 19.068], [8.124, 4.791, 15.816], [7.967, 5.232, 18.818], [8.714, 6.118, 17.363], [7.526, 0.364, 17.426], [0.874, 4.797, 14.182], [2.132, 8.849, 14.804], [2.041, 9.281, 12.112], [8.68, 2.973, 13.382], [9.376, 0.874, 15.529], [6.655, 8.333, 20.692]]}, "run_times": ["melt and quench of 2 cells with the learned potential PET-MAD, 64 runs (166 atoms): 2,081 to 5,269 s each on 4 vCPUs (AMD EPYC, Intel Xeon).", "r²SCAN relaxation, 128 runs (166 atoms): 111 to 739 s each on 16 vCPUs (AMD EPYC, Intel Xeon).", "HSE06 single point, 4 runs (166 atoms): 415 to 2,049 s each on 16 vCPUs (AMD EPYC, Intel Xeon)."]}